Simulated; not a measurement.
{"formula": "LiCmTiO4", "space_group": "P4/nmm", "property": "electric field gradients and quadrupole couplings", "method": {"name": "r²SCAN", "program": "dft", "known_error": "In our tests on 74 crystals, none a known magnet or with a U, 83 quadrupole couplings lay typically 10% from the measured ones, but small ones can be far off, and in four salts with nearly degenerate d orbitals Fe's Mössbauer splittings were mostly 1.6 to 3 times too large."}, "notes": ["The gradients are for atoms at rest. Vzz is the tensor's principal value of largest size. A coupling is the size of eQVzz/h, for the isotope's tabulated quadrupole moment Q (Stone, IAEA, INDC(NDS)-0833, 2021). A site's number counts its element's sites in the structure's order.", "Spin–orbit coupling is left out, which can move the gradients at and beside Cm. In our tests it moved some heavy elements' by next to nothing, and Bi's in Bi₂Se₃ by over half.", "The gradients are those of the magnetic state, whose order, uneven filling of the orbitals or slight distortion can give a site a gradient or an asymmetry that the structure's symmetry forbids. Where it makes a site's atoms differ, the largest is given. An NQR line leaves out the hyperfine field of that order, which would split it.", "The remaining notes are on the crystal's structure and ground state.", "Nearly all the compounds of Cm from which the hull is built are copies of like elements' compounds, so a missing competing phase is likelier than usual.", "The gap in r²SCAN is typically 20 to 30% too narrow, by our tests.", "With spin–orbit coupling a gap in r²SCAN is usually too narrow, so it needn't be nearer the real one than the gap without.", "r²SCAN can choose the wrong magnetic order, or give one to a crystal that really has none."], "values": {"sites": {"Li": {"Vzz_1e21_V_per_m2": 0.193, "asymmetry": 0.0, "isotope": "7Li", "quadrupole_coupling_size_MHz": 0.187, "highest_NQR_line_MHz": 0.094}, "Cm": {"Vzz_1e21_V_per_m2": null}, "Ti": {"Vzz_1e21_V_per_m2": 2.96, "asymmetry": 0.0, "Vzz_axis": "along c (towards a neighbouring O)", "isotope": "49Ti", "quadrupole_coupling_size_MHz": 17.7, "highest_NQR_line_MHz": 3.79}, "O1": {"Vzz_1e21_V_per_m2": -2.29, "asymmetry": 0.02, "isotope": "17O", "quadrupole_coupling_size_MHz": 1.42, "highest_NQR_line_MHz": 0.425}, "O2": {"Vzz_1e21_V_per_m2": -0.33, "asymmetry": 0.0, "isotope": "17O", "quadrupole_coupling_size_MHz": 0.207, "highest_NQR_line_MHz": 0.062}, "O3": {"Vzz_1e21_V_per_m2": 2.24, "asymmetry": 0.75, "isotope": "17O", "quadrupole_coupling_size_MHz": 1.38, "highest_NQR_line_MHz": 0.381}}}, "structure": {"origin_choice": 2, "cell": {"a": 3.71, "c": 12.065}, "sites": [["Li", "2a", 0.75, 0.25, 0], ["Cm", "2c", 0.25, 0.25, 0.3844], ["Ti", "2c", 0.25, 0.25, 0.7907], ["O", "2c", 0.25, 0.25, 0.5753], ["O", "2c", 0.25, 0.25, 0.9384], ["O", "4f", 0.75, 0.25, 0.2502]], "relaxed_in": "r²SCAN", "starting_structure": "a guess, made by putting other elements into another crystal's structure, with its cell estimated from like compounds, by learned potentials and a fit to DFT's volumes"}, "ground_state": {"method": "r²SCAN", "program": "dft", "energy_above_hull_meV_per_atom": 21, "magnetic_order": "antiferromagnetic"}, "notes_on_the_results": {"notes": ["In 10²¹ V/m², Vzz comes out as −40.9 (asymmetry 0.00) at Cm. That isn't given as a value, since the f shell may be partly filled, and this calculation can't be relied on for which of its orbitals are filled."]}, "run_times": {"this_property": ["r²SCAN single point with electric field gradients (28 atoms, 147 k-points, spin-polarised): 27 s on 16 vCPUs (Intel Xeon)."]}}